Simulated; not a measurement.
{"formula": "FeSO4·H2O", "space_group": "C2/c", "property": "relaxed structure and ground state", "method": {"name": "vdW-DF2", "program": "VASP 6.6.1", "in_general": "The crystal is relaxed with density functional theory in VASP, a plane-wave PAW code, using vdW-DF2, a nonlocal van der Waals functional, with spin. DFT starts from a learned potential's guess (PET-MAD or PET-OMat) where that lies near the starting structure, and from the starting structure too where the guess goes far. A few collinear magnetic orders are tried wherever a moment survives, and the relaxation keeps the starting symmetry unless such an order lowers it. All this is at 0 K, for perfectly ordered crystals, without zero-point energy, spin–orbit coupling or a Hubbard U. VASP gives the energies, forces and stresses, and our own optimiser moves the atoms and the cell, with the stress corrected for the finite cutoff.", "caveats": ["This functional's exchange is a GGA's, which makes a magnetic insulator's gap far too narrow, or closes it. In our test rev-vdW-DF2 gave NiCl₂ 1.0 eV, where HSE06 gave 4.2."]}, "notes": ["This functional's exchange is a GGA's, which makes a magnetic insulator's gap far too narrow, or closes it. In our test rev-vdW-DF2 gave NiCl₂ 1.0 eV, where HSE06 gave 4.2."], "structure": {"cell": {"a": 7.213, "b": 7.704, "c": 7.791, "beta": 115.99}, "sites": [["Fe", "4c", 0.25, 0.25, 0], ["H", "8f", 0.0821, 0.0265, 0.7069], ["S", "4e", 0, 0.4084, 0.25], ["O", "4e", 0, 0.8981, 0.25], ["O", "8f", 0.0163, 0.2986, 0.0992], ["O", "8f", 0.1901, 0.4752, 0.839]], "relaxed_in": "vdW-DF2", "starting_structure": "a measured one from the Crystallography Open Database", "before_relaxation": {"space_group": "C2/c", "cell": {"a": 7.116, "b": 7.518, "c": 7.599, "beta": 116.31}, "sites": [["Fe", "4c", 0.25, 0.25, 0], ["H", "8f", 0.0475, 0.0166, 0.6871], ["S", "4e", 0, 0.3962, 0.25], ["O", "4e", 0, 0.8989, 0.25], ["O", "8f", 0.0289, 0.2839, 0.1058], ["O", "8f", 0.1868, 0.4918, 0.8499]]}}, "values": {"volume_Å3_per_atom": 10.81, "density_g_per_cm3": 2.9, "formation_energy_eV_per_atom": -1.202, "band_gap_eV": 0.67, "least_direct_gap_eV": 0.67, "magnetic_order": "antiferromagnetic", "net_spin_moment_μB_per_formula_unit": 0.0, "largest_atomic_spin_moment_μB": 3.35}, "measured": ["Measured at 298 K: a = 7.116 Å, b = 7.518 Å, c = 7.599 Å and β = 116.31° (Kaduk, Acta Crystallographica B, 2002; COD 2103101). The relaxed volume is 6.8% larger. In the measured cell, the relaxed fractional coordinates put every atom but H within 0.16 Å of its measured place, and every H within 0.24 Å. A measured place of H is often rough, above all where it was found with X-rays, which hardly see H and put it too near the atom that it is bonded to."], "notes_on_the_results": {"notes": ["Relaxed FeSO₄·H₂O: space group C2/c, 18 atoms in the primitive cell, 10.81 Å³ per atom, 2.90 g/cm³", "Neighbours: Fe has 6 O (2 at 2.07, 2 at 2.17 and 2 at 2.30 Å) [FeO₆ octahedron, uneven bonds, angles 85 to 95°]. H has 1 O at 0.99 Å, and faces 1 O at 1.87 Å (O–H···O 154°). S has 4 O (2 at 1.49 and 2 at 1.53 Å). O1 has 2 H at 0.99 Å (108° apart) and 2 Fe at 2.30 Å (Fe–O–Fe 120°). O2 has 1 S at 1.49 Å and 1 Fe at 2.17 Å (S–O–Fe 136°). O3 has 1 S at 1.53 Å and 1 Fe at 2.07 Å (S–O–Fe 132°). The shortest Fe–Fe distance is 3.98 Å.", "DFT ends in this structure both from the starting structure and from a learned potential's guess.", "Formation energy: −1.202 eV per atom, from ferromagnetic bcc Fe (space group Im-3m), H₂ molecules, orthorhombic S₈ (space group Fddd) and O₂ molecules.", "Magnetism: antiferromagnetic, with no net moment. Spins are opposed in all of the Fe–Fe pairs at 3.98 Å and in all at 5.28 Å. The spins form alternating (100) layers, 3.2 Å apart. The moments within atomic spheres, whose radii are about 0.4 of each atom's shortest bond and so grow with it, are Fe ±3.35, O3 ±0.03 μB.", "This is the lowest state found from ten collinear starts. On the structure relaxed from parallel spins, rougher runs with fewer k-points give the states these energies in meV per Fe, by the share of Fe–Fe pairs that are opposed: this order (all at 3.98 Å and all at 5.28 Å), −23; half at 3.98 Å and all at 5.28 Å, −15.9; all at 3.98 Å and half at 5.28 Å, −14.3; half at 3.98 Å and half at 5.28 Å, −12.9; parallel, 0. With the full k-points, and relaxed only where that promised a gain, this state lies 19.4 meV per Fe below parallel spins. Relaxing this order promised next to no gain, so its structure is the one to which the parallel start relaxed. The list leaves out further states, from −11.2 up.", "Band gap (vdW-DF2): 0.67 eV, direct. That is in the zone of the magnetic cell, which is twice as large as the crystal's primitive cell and folds its bands."]}, "run_times": {"this_calculation": ["VASP, vdW-DF2 single point, 18 runs: from 41 s (18 atoms, 45 k-points, light settings) to 12 min (36 atoms, 64 k-points, spin-polarised) on 32 vCPUs, summing to 70 min.", "The learned potential PET-OMat, finite-difference Hessian to precondition DFT's relaxation, 2 runs (18 atoms): 9 to 11 s each on 4 vCPUs (AMD EPYC).", "VASP, vdW-DF2 relaxation, 2 runs (18 atoms, spin-polarised): 11 min (48 k-points, 7 steps) and 51 min (32 k-points, 26 steps) on 32 vCPUs.", "VASP, vdW-DF2 single point with band energies (36 atoms, 64 k-points, bands at 146 k-points, spin-polarised): 39 min on 32 vCPUs (AMD EPYC).", "Together these used 91 vCPU-hours."]}}